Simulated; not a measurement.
{"formula": "Fr3BiF6", "space_group": "P2_1/c", "property": "orbital make-up of the electronic states", "method": {"name": "r²SCAN, with Löwdin's projections of the states", "program": "our DFT code", "known_error": "In our tests on 61 crystals, our DFT code and VASP agreed within 0.05 eV on a centre and 1 point on a share nine times in ten, but another choice of orbitals often changes a share by 10 to 60% of itself, and typically moves a centre by 0.1 eV, or by 0.3 for an early metal's d and 0.7 for a metal's p."}, "notes": ["Our DFT code projects the states on free atoms' orbitals, made orthogonal by Löwdin's method, and our own script averages over energy, so counts and shares are approximate.", "A shell's centre is the mean energy of the middle 80% of its filled states, over all its element's atoms, and its marks are the means around their 10% and 90% points. Its count includes its share of the bonds, so a formally empty shell has one too.", "What a shell has below the lowest energy that is counted, as in the 2s bands of N, O and F, is left out, so its count can be short.", "Energies are from the valence-band top, and states are counted down to −12 eV, or −17 for Bi 6s. A shell may have gaps between its marks, so its centre is a mean and needn't be a level. Weight in a distant band can pull a mark far out, and the centre too.", "The shares of the highest filled and the lowest empty state are means over any states that are degenerate with them. Those within 0.3 eV can differ, since a flatter band nearby can outweigh that state.", "These states are calculated without spin–orbit coupling, which would split Bi 6p.", "The remaining notes are on the crystal's structure and ground state.", "Rough estimates, from structures that learned potentials relaxed, put some other structures of this formula higher, and DFT didn't calculate them.", "Nearly all the compounds of Fr from which the hull is built are copies of like elements' compounds, so a missing competing phase is likelier than usual.", "Without spin–orbit coupling, the gap in r²SCAN of a compound of Pb, Bi or Po can be far wider than the real one, as it is in PbTe and Bi₂Te₃.", "With spin–orbit coupling a gap in r²SCAN is usually too narrow, so it needn't be nearer the real one than the gap without."], "caution": "Some of these results are doubtful; see the notes after them.", "structure": {"cell": {"a": 7.11, "b": 7.309, "c": 12.344, "beta": 125.46}, "sites": [["Fr", "2a", 0, 0, 0], ["Fr", "4e", 0.2354, 0.0404, 0.7491], ["Bi", "2d", 0.5, 0, 0.5], ["F", "4e", 0.2029, 0.1796, 0.4562], ["F", "4e", 0.2631, 0.7522, 0.4354], ["F", "4e", 0.3866, 0.0482, 0.2882]], "relaxed_in": "r²SCAN", "starting_structure": "a guess, made by putting other elements into another crystal's structure, with its cell estimated from like compounds, by learned potentials and a fit to DFT's volumes"}, "values": {"filled_shells": {"Bi 6s": {"electrons_per_atom": 1.9, "centre_eV": -7.17, "lower_mark_eV": -8.9, "upper_mark_eV": -0.1}, "Bi 6p": {"electrons_per_atom": 1.0, "centre_eV": -3.7, "lower_mark_eV": -4.7, "upper_mark_eV": -3.4}, "F 2p": {"electrons_per_atom": 5.7, "centre_eV": -2.47, "lower_mark_eV": -4.1, "upper_mark_eV": -1.8}}, "shares_within_0.3_eV_of_the_valence_band_top_percent": {"F 2p": 72, "Bi 6s": 23, "the rest": 5}, "shares_within_0.3_eV_of_the_conduction_band_bottom_percent": {"Bi 6p": 31, "F 2p": 9, "Bi 6s": 2, "the rest": 59}, "shares_of_the_highest_filled_state_percent": {"F 2p": 72, "Bi 6s": 23, "the rest": 5}, "shares_of_the_lowest_empty_state_percent": {"Bi 6p": 23, "F 2p": 8, "Bi 6s": 4, "the rest": 66}}, "ground_state": {"method": "r²SCAN", "program": "our DFT code", "energy_above_hull_meV_per_atom": 0, "magnetic_order": "none"}, "notes_on_the_results": {"notes": ["The rest of the states lies in shells that aren't named, such as most elements' outer s, or in no orbital, as between the atoms. At the conduction-band bottom it is so large that the named shells are a poor description. Most metals' empty p shells aren't projected on, so their neighbours' counts and shares take in part of that weight."]}, "run_times": {"this_property": ["Our DFT code, r²SCAN single point with density of states (20 atoms, 48 k-points, 384-point k-mesh for the density of states): 2.6 min on 16 vCPUs (Intel Xeon)."]}}